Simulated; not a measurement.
{"stack_from_the_bottom_up": "Ru(0001) | HfAl(001)", "subject": "The electrical resistance and the adhesion of a clean, sharp join of two conductors, as at the floor of a via in a chip's wiring.", "series": ["Sharp joins with Ru(0001) (what changes is the other conductor, and with it the match of the lattices)", "Sharp joins with HfAl(001) (what changes is the other conductor, and with it the match of the lattices)"], "method": {"structure": "Plane-wave PAW r²SCAN in our DFT code, at 0 K, with a smooth cutoff centred on 450 eV and no spin–orbit coupling. The slab has 70 atoms and 52 Å², with vacuum beyond it and a dipole correction. Its crystals share one plane lattice, at which each bulk was relaxed along the normal. Each lead's outer planes keep that bulk's spacing, and the upper ones move as one block. The rest was relaxed with 16 k-points in the plane and 0.2 eV of Gaussian smearing, without spin.", "search": "The learned potentials PET-MAD-XS and PET-MAD proposed forms, in 360 relaxations and short anneals. Those varied each crystal's translation and twin, and the number of each lead's atoms at its face (by whole formula units), which come from or go to its bulk. 2 of 2 independent searches ended within 0.01 J/m² of PET-MAD's lowest. r²SCAN relaxed 3 forms, and the lowest that kept both leads' crystals whole is given. The faces, their terminations and orientation, and the repeat were chosen, and not searched. The interfaces were kept sharp, so mixing and reaction weren't tried.", "resistance": "Landauer transmission at zero bias between two semi-infinite perfect crystals, from plane-wave PAW DFT in our DFT code, in r²SCAN, PBEsol, LAK (the meta-GGA of Lebeda, Aschebrock and Kümmel) and PBEsol+SOC (with spin–orbit coupling), all on one structure. The junction's potential comes from a slab of 146 atoms, with about 15 Å or more of each crystal, k-points that span 38 Å or more, a Gaussian smearing of 0.1 eV and no search for lower electronic states. Each crystal's potential comes from a bulk run of its own. The plane waves fade out smoothly around 450 eV in r²SCAN, 360 eV in PBEsol, 570 eV in LAK and 360 eV in PBEsol+SOC. The conductance per area, G, is averaged over the electrons' energies at 300 K, with the atoms at rest, and is summed over 100 inequivalent k-points in r²SCAN, on a fixed mesh of 14×14. With G₁ and G₂ the perfect crystals' ballistic conductances, the specific resistance is 1/G − (1/G₁ + 1/G₂)/2, a formula that takes the arriving electrons' directions to be randomised. 1 fΩ m² is 10⁻¹⁵ Ω m².", "adhesion": "The work of adhesion parts two materials. A bare lead is left with a perfect, pure face, for which any atoms come from or go to its bulk. Each half keeps the stack's plane lattice, and was shaken and relaxed by r²SCAN, with no search for reconstructions. The energies are single points with 32 k-points and 0.15 eV of smearing, extrapolated to none, each with a search for lower electronic states, which tries other magnetic orders in r²SCAN only. PBEsol and RPBE use r²SCAN's structures, scaled evenly to their own mean volume of the two leads."}, "checks_and_errors": {"resistance": "This method missed its lab check. On sharp joins of 27 pairs of elemental metals, the main method differed from the resistances measured in cold, mostly sputtered multilayers by a factor of 1.8 on average, with 16 too high, and several off by over threefold. A magnet counted by a quarter of the sum of its two spins' resistances. Without the 4 pairs that mix most in those samples the mean factor was 1.6. Where two pairs' measurements differ by over 75%, it ordered them rightly 83% of the time. Through a layer of h-BN it was many orders of magnitude under the one measurement, whose transferred sheet may not have been in clean contact. We found no usable measurement for a conducting liner, a residue or a compound's join. As a second code, SIESTA with TBtrans repeated 88 of our smaller junctions in PBEsol, on the same structures and by the same formula. Of those, 53 had a liner or residue, and 81 were drawn at random. It gave no result on 2 more. It hadn't finished 2 more. Our DFT code's whole resistance differed from SIESTA's by a median 1.9%, and by at most 17%.", "adhesion": "Works of adhesion missed our lab check, on 12 similar pairs, nearly all with Cu. Clean cells at 0 K differed from the measurements, most of which were made hot, by 99% of their size on average (10 too high).", "our_tests_of_these_stacks": "In 12 stacks, longer leads with refined k-points moved the resistance by under 4%, but by 9% through graphene. In eight, denser k-points moved the work by under 1%. Relaxing 4 Å more of each lead moved the work by up to 3%, and the resistance by up to 4% in six joins and by 5, 9 and 21% through three crystalline films. In 12 joins drawn at random, a search of twice the effort from another seed found a form over 0.01 J/m² lower once, by 0.02 J/m². Another orientation can change both values far more. ", "limits": "A real join is often rough, mixed or contaminated. A small repeat has no widely spaced misfit dislocations, and fixes the crystals' orientation and strain."}, "layers_in_r²SCAN": {"lower Ru": {"crystal": "hcp", "surface_cells": 8, "principal_strains_in_the_plane_percent": [2.0, 0.0], "strain_along_the_normal_percent": -0.5}, "upper HfAl": {"crystal": "CrB type", "axes_of_its_indices_A": [3.3, 10.8, 4.3], "surface_cells": 3, "principal_strains_in_the_plane_percent": [0.0, -2.0], "strain_along_the_normal_percent": 0.9, "least_angle_between_its_closest_rows_and_those_of_the_crystal_below_deg": 0}, "atoms_added_to_the_lower_and_the_upper_lead's_perfect_face": [0, 0]}, "resistance": {"by_method": {"r²SCAN": {"specific_resistance_fOhm_m2": 2.66, "conductance_per_fOhm_m2": 0.2403, "perfect_crystal's_ballistic_conductance_per_fOhm_m2": {"lower Ru": 1.67, "upper HfAl": 0.417}, "percent_of_channels_reflected": {"lower Ru": 85.6, "upper HfAl": 42.3}, "percent_that_must_reflect_for_want_of_a_channel_at_the_same_wavevector_of_this_cell": {"lower Ru": 75.0, "upper HfAl": 1.0}, "change_in_the_resistance_on_every_other_k_point_percent": -5.2}, "PBEsol": {"specific_resistance_fOhm_m2": 2.66, "conductance_per_fOhm_m2": 0.2389, "perfect_crystal's_ballistic_conductance_per_fOhm_m2": {"lower Ru": 1.66, "upper HfAl": 0.409}, "percent_of_channels_reflected": {"lower Ru": 85.6, "upper HfAl": 41.5}, "percent_that_must_reflect_for_want_of_a_channel_at_the_same_wavevector_of_this_cell": {"lower Ru": 76.0, "upper HfAl": 1.0}, "program's_estimate_of_the_k_sum's_error_in_the_conductance_percent": 0.8}, "LAK": {"specific_resistance_fOhm_m2": 2.68, "conductance_per_fOhm_m2": 0.2404, "perfect_crystal's_ballistic_conductance_per_fOhm_m2": {"lower Ru": 1.68, "upper HfAl": 0.424}, "percent_of_channels_reflected": {"lower Ru": 85.7, "upper HfAl": 43.3}, "percent_that_must_reflect_for_want_of_a_channel_at_the_same_wavevector_of_this_cell": {"lower Ru": 75.0, "upper HfAl": 2.0}, "change_in_the_resistance_on_every_other_k_point_percent": -3.7}, "PBEsol+SOC": {"specific_resistance_fOhm_m2": 2.73, "conductance_per_fOhm_m2": 0.2326, "perfect_crystal's_ballistic_conductance_per_fOhm_m2": {"lower Ru": 1.64, "upper HfAl": 0.397}, "percent_of_channels_reflected": {"lower Ru": 85.8, "upper HfAl": 41.4}, "percent_that_must_reflect_for_want_of_a_channel_at_the_same_wavevector_of_this_cell": {"lower Ru": 76.0, "upper HfAl": 1.0}, "change_in_the_resistance_on_every_other_k_point_percent": -4.4}}, "range_across_methods_as_percent_of_their_mean": 2.7, "what_it_adds_to_a_via_of_10_by_10_nm_in_r²SCAN_ohm": 26.6, "specific_resistance_if_the_join_scattered_every_electron_at_random_from_r²SCAN's_leads_fOhm_m2": 1.5}, "adhesion": {"lower Ru | upper HfAl": {"work_of_adhesion_J_m2": {"r²SCAN": 4.27, "PBEsol": 4.43, "RPBE": 3.63}, "work_functions_of_the_parted_faces_in_r²SCAN_eV": {"lower half": 4.92, "upper half": 3.91}}}, "with_copper_for_comparison": {"Cu(111) | Ru(0001)": {"specific_resistance_fOhm_m2": {"r²SCAN": 1.05, "PBEsol": 1.06, "LAK": 1.04}, "work_of_adhesion_J_m2": {"r²SCAN": 3.33, "PBEsol": 3.56, "RPBE": 2.57}}, "Cu(111) | HfAl(001)": {"specific_resistance_fOhm_m2": {"r²SCAN": 2.33, "PBEsol": 2.3, "LAK": 2.33, "PBEsol+SOC": 2.41}, "work_of_adhesion_J_m2": {"r²SCAN": 2.93, "PBEsol": 3.08, "RPBE": 2.32}}}, "bonds_and_charges_in_r²SCAN": {"lower Ru | upper HfAl": {"spacing_of_the_two_first_layers_A": 2.2, "their_ranges_of_heights_A": [0.2, 0.18], "pairs_of_the_two_materials": {"Ru-Al": {"shortest_A": 2.42, "within_3.19_A": {"per_nm2": 17.4, "mean_A": 2.73}}, "Ru-Hf": {"shortest_A": 2.52, "within_3.48_A": {"per_nm2": 23.2, "mean_A": 2.99}}}, "atoms_at_the_interface": {"lower Ru": {"Ru": {"atoms": 8, "mean_hirshfeld_moment_muB": 0.0}}, "upper HfAl": {"Hf": {"atoms": 3, "mean_hirshfeld_moment_muB": 0.0}, "Al": {"atoms": 3, "mean_hirshfeld_moment_muB": 0.0}}}}, "the leads' deeper relaxed planes": {"lower Ru": {"Ru": {"atoms": 16, "mean_hirshfeld_moment_muB": 0.0}}, "upper HfAl": {"Hf": {"atoms": 6, "mean_hirshfeld_moment_muB": 0.0}, "Al": {"atoms": 6, "mean_hirshfeld_moment_muB": 0.0}}}}, "notes": ["r²SCAN found moments of up to 0.2 μB in the stack and 0.2 μB in the upper half, counting the slab's far faces. The other methods' single points lost them, so those moments may be an artefact of r²SCAN."], "structure": {"about": "The relaxed slab. Its first 16 atoms and its next 12 are perfect crystal, which the lower and the upper lead continue.", "cell_A": [[7.2185, 0.0, 0.0], [-0.889, 7.1621, 0.0], [0.0, 0.0, 33.0]], "atoms_A": [["Ru", 0.002, 0.003, 8.619], ["Ru", 0.571, 2.688, 8.619], ["Ru", 1.14, 5.374, 8.619], ["Ru", 2.598, 0.898, 8.619], ["Ru", 3.167, 3.584, 8.619], ["Ru", 3.736, 6.269, 8.619], ["Ru", 5.194, 1.793, 8.619], ["Ru", 5.763, 4.479, 8.619], ["Ru", -0.405, 5.667, 6.5], ["Ru", 1.053, 1.191, 6.5], ["Ru", 1.622, 3.877, 6.5], ["Ru", 2.191, 6.563, 6.5], ["Ru", 3.648, 2.086, 6.5], ["Ru", 4.217, 4.772, 6.5], ["Ru", 5.675, 0.296, 6.5], ["Ru", 6.244, 2.982, 6.5], ["Hf", 0.931, 0.16, 23.684], ["Hf", 3.041, 2.547, 23.684], ["Hf", 5.151, 4.935, 23.684], ["Al", 2.205, 5.411, 23.684], ["Al", 5.204, 0.637, 23.684], ["Al", 0.096, 3.024, 23.684], ["Hf", 0.392, 4.888, 25.839], ["Hf", 3.39, 0.113, 25.839], ["Hf", 5.5, 2.501, 25.839], ["Al", 5.447, 6.799, 25.839], ["Al", 1.227, 2.024, 25.839], ["Al", 3.337, 4.412, 25.839], ["Ru", -0.478, 5.694, 14.9], ["Ru", 1.052, 1.086, 14.969], ["Ru", 1.613, 3.833, 14.97], ["Ru", 2.167, 6.451, 14.923], ["Ru", 3.607, 2.126, 15.096], ["Ru", 4.309, 4.808, 14.979], ["Ru", 5.6, 0.341, 14.915], ["Ru", 6.355, 3.045, 14.945], ["Ru", 7.208, 0.012, 12.815], ["Ru", 0.59, 2.653, 12.854], ["Ru", 1.123, 5.36, 12.823], ["Ru", 2.606, 0.889, 12.9], ["Ru", 3.189, 3.598, 12.872], ["Ru", 3.742, 6.261, 12.847], ["Ru", 5.164, 1.825, 12.879], ["Ru", 5.764, 4.462, 12.818], ["Ru", -0.409, 5.668, 10.736], ["Ru", 1.064, 1.184, 10.737], ["Ru", 1.63, 3.869, 10.743], ["Ru", 2.191, 6.569, 10.741], ["Ru", 3.642, 2.085, 10.749], ["Ru", 4.214, 4.77, 10.727], ["Ru", 5.664, 0.309, 10.741], ["Ru", 6.249, 2.973, 10.736], ["Hf", 0.379, 4.924, 17.217], ["Hf", 3.402, 0.184, 17.255], ["Hf", 5.444, 2.44, 17.221], ["Al", 5.481, 6.711, 17.073], ["Al", 1.331, 2.219, 17.119], ["Al", 3.188, 4.285, 17.107], ["Hf", 0.924, 0.195, 19.365], ["Hf", 3.054, 2.538, 19.455], ["Hf", 5.112, 4.939, 19.381], ["Al", 2.2, 5.437, 19.363], ["Al", 5.223, 0.618, 19.384], ["Al", 0.062, 3.031, 19.357], ["Hf", 0.373, 4.905, 21.536], ["Hf", 3.371, 0.135, 21.544], ["Hf", 5.472, 2.521, 21.546], ["Al", 5.449, 6.804, 21.531], ["Al", 1.199, 2.03, 21.535], ["Al", 3.324, 4.436, 21.539]]}, "run_times": ["r²SCAN relaxation of a bulk crystal, in our DFT code (2 atoms): 7 s on 8 vCPUs (AMD EPYC).", "r²SCAN relaxation of a bulk crystal, in our DFT code (4 atoms): 27 s on 16 vCPUs (AMD EPYC).", "r²SCAN relaxation of the bulk crystals on their common plane lattice, in our DFT code (4 atoms): 158 s on 16 vCPUs (Intel Xeon).", "search for the stack's forms with the learned potentials PET-MAD-XS and PET-MAD, 2 runs (70 atoms): 255 to 314 s each on 16 vCPUs (Intel Xeon).", "r²SCAN relaxation of the stack, in our DFT code, 3 runs (70 atoms): 626 to 778 s each on 16 vCPUs (AMD EPYC, Intel Xeon).", "r²SCAN single point, in our DFT code, 3 runs (30 to 70 atoms): 943 to 1,951 s each on 16 vCPUs (Intel Xeon).", "r²SCAN relaxation of one of the parted halves, in our DFT code, 2 runs (30 to 40 atoms): 34 to 62 s each on 16 vCPUs (AMD EPYC, Intel Xeon).", "PBEsol relaxation of a bulk crystal, in our DFT code (2 atoms): 10 s on 8 vCPUs (AMD EPYC).", "PBEsol relaxation of a bulk crystal, in our DFT code (4 atoms): 23 s on 16 vCPUs (AMD EPYC).", "PBEsol single point, in our DFT code, 3 runs (30 to 70 atoms): 142 to 391 s each on 16 vCPUs (AMD EPYC, Intel Xeon).", "RPBE relaxation of a bulk crystal, in our DFT code (2 atoms): 7 s on 8 vCPUs (AMD EPYC).", "RPBE relaxation of a bulk crystal, in our DFT code (4 atoms): 27 s on 16 vCPUs (AMD EPYC).", "RPBE single point, in our DFT code, 3 runs (30 to 70 atoms): 132 to 619 s each on 16 vCPUs (AMD EPYC, Intel Xeon).", "r²SCAN transmission in our DFT code (146 atoms): 74 s on one H100.", "PBEsol transmission in our DFT code, 2 runs (146 atoms): 72 to 319 s each on one H100.", "LAK transmission in our DFT code (146 atoms): 91 s on one H100.", "PBEsol+SOC transmission in our DFT code (146 atoms): 361 s on one H100."]}